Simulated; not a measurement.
{"formula": "WMoNi6", "space_group": "Pmm2", "property": "orbital make-up of the electronic states", "method": {"name": "r²SCAN, with Löwdin's projections of the states", "program": "our DFT code", "known_error": "In our tests on 61 crystals, our DFT code and VASP agreed within 0.05 eV on a centre and 1 point on a share nine times in ten, but another choice of orbitals often changes a share by 10 to 60% of itself, and typically moves a centre by 0.1 eV, or by 0.3 for an early metal's d and 0.7 for a metal's p."}, "notes": ["Our DFT code projects the states on free atoms' orbitals, made orthogonal by Löwdin's method, and our own script averages over energy, so counts and shares are approximate.", "A shell's centre is the mean energy of the middle 80% of its filled states, over all its element's atoms, and its marks are the means around their 10% and 90% points. Its count includes its share of the bonds, so a formally empty shell has one too.", "Energies are from the Fermi level, and states are counted down to −12 eV, or −17 for W 5d and Mo 4d. A shell may have gaps between its marks, so its centre is a mean and needn't be a level. Weight in a distant band can pull a mark far out, and the centre too.", "Densities of states are of both spins, and are converged to about 5%, except beside narrow peaks and in dips. Those at the Fermi level are averaged over about 0.1 eV, so beside a steep edge they take in its tail.", "The rest of the states lies in shells that aren't named, such as most elements' outer s, or in no orbital, as between the atoms. Most metals' empty p shells aren't projected on, so their neighbours' counts and shares take in part of that weight.", "These states are calculated without spin–orbit coupling, which would split W 5d."], "structure": {"cell": {"a": 4.202, "b": 4.98, "c": 4.418}, "sites": [["W", "1a", 0, 0, 0], ["Mo", "1d", 0.5, 0.5, 0.3085], ["Ni", "1b", 0, 0.5, 0.9886], ["Ni", "1c", 0.5, 0, 0.3197], ["Ni", "2g", 0, 0.252, 0.4948], ["Ni", "2h", 0.5, 0.2485, 0.8135]], "relaxed_in": "r²SCAN", "starting_structure": "a calculated one from the Open Quantum Materials Database"}, "values": {"filled_shells": {"W 5d": {"electrons_per_atom": 5.1, "centre_eV": -3.65, "lower_mark_eV": -5.6, "upper_mark_eV": -1.0}, "Mo 4d": {"electrons_per_atom": 5.4, "centre_eV": -3.43, "lower_mark_eV": -5.5, "upper_mark_eV": -0.8}, "Ni 3d": {"electrons_per_atom": 8.8, "centre_eV": -2.42, "lower_mark_eV": -4.4, "upper_mark_eV": -0.9}}, "states_at_the_fermi_level_per_eV_per_atom": 0.68, "mean_states_per_eV_per_atom_in_ranges_from_the_fermi_level": {"−1.5 to 0 eV": 1.24, "−0.3 to 0 eV": 0.67, "0 to 0.3 eV": 0.7, "0 to 1.5 eV": 0.9}, "shares_at_the_fermi_level_percent": {"Ni 3d": 55, "Mo 4d": 20, "W 5d": 15, "the rest": 10}, "states_at_the_fermi_level_per_eV_per_atom_of_its_element": {"W 5d": 0.8, "Mo 4d": 1.06, "Ni 3d": 0.5}}, "ground_state": {"method": "r²SCAN", "program": "our DFT code", "energy_above_hull_meV_per_atom": 0, "magnetic_order": "none"}, "notes_on_the_results": {"notes": ["Within 1.5 eV of the Fermi level the density of states, per eV and atom and averaged over about 0.1 eV, is highest (2.25) at −1.45 eV. It stays above half of that from −2.93 to −0.73 eV, which reaches beyond those 1.5 eV. Within 1.5 eV of the Fermi level it is lowest (0.53) at +0.65 eV."]}, "run_times": {"this_property": ["Our DFT code, r²SCAN single point with density of states (8 atoms, 504 k-points, 3,120-point k-mesh for the density of states): 38 s on 16 vCPUs (AMD EPYC)."]}}